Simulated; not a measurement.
{"formula": "Mg2Nb2MoO8", "space_group": "C2/c", "property": "effective masses", "method": {"name": "r²SCAN+U without spin–orbit coupling or phonons, as the bare bands' conductivity masses, averaged over each edge's carriers at 300 K", "program": "Our DFT code and BoltzTraP2 26.3.1"}, "notes": ["A carrier's mass is the harmonic mean over directions.", "The distance to the next band is the least at one k-point, among the states within 0.1 eV of the edge.", "A density-of-states mass is that of one band with both spins which would hold as many carriers.", "The moments are held in their order, which a real crystal may have lost at 300 K. Another order, even of nearly the same energy, can halve or double a heavy mass.", "These masses can depend strongly on the U, and with the same U two codes differed by a quarter in one of our tests. Real carriers in such a crystal may hop as small polarons, which are left out.", "Coordinates of k are in the reciprocal axes of the conventional cell.", "The remaining notes are on the crystal's structure and ground state.", "In r²SCAN+U, our DFT code puts Mo₂O₃, of which our lists have no measured sample, 0.2 eV per Mo below a mixture of Mo and MoO₂, with the metal at its fitted energy. VASP, whose U acts on other orbitals, puts it 0.1 eV above. So the energy of a reaction in which trivalent Mo changes its valence is unsure by a few tenths of an eV per Mo, which can bear on the energy above the hull.", "The gap in r²SCAN+U may be too narrow, but a U on Mo or W can also open a gap in a crystal that is really a metal.", "r²SCAN+U can choose the wrong magnetic order, or give one to a crystal that really has none."], "caution": "Some of these results are doubtful; see the notes after them.", "structure": {"cell": {"a": 19.217, "b": 5.931, "c": 5.207, "beta": 91.16}, "sites": [["Mg", "8f", 0.2271, 0.1389, 0.2413], ["Nb", "8f", 0.1194, 0.3559, 0.7468], ["Mo", "4e", 0, 0.1373, 0.25], ["O", "8f", 0.0601, 0.1298, 0.5972], ["O", "8f", 0.0693, 0.3748, 0.0856], ["O", "8f", 0.187, 0.3975, 0.4412], ["O", "8f", 0.1922, 0.1497, 0.8779]], "relaxed_in": "r²SCAN+U (U = 2.7 eV on Mo)", "starting_structure": "a calculated one from the Alexandria database"}, "values": {"electron_mass_mₑ": 6.4, "electron_masses_by_direction_mₑ": {"along a": 5.6, "along b": 5.9, "normal to the ab plane": 8.1}, "electron_density_of_states_mass_mₑ": 7.7, "effective_density_of_conduction_states_at_300_K_per_cm3": 5.4e+20, "conduction_bottom_at": "Γ", "distance_to_the_next_conduction_band_of_its_spin_eV": 0.0, "distance_to_the_conduction_bottom_of_the_other_spin_eV": 0.12, "hole_mass_mₑ": 5.0, "hole_masses_by_direction_mₑ": {"along b": 3.0, "along a": 4.9, "along c": 17}, "hole_density_of_states_mass_mₑ": 3.5, "effective_density_of_valence_states_at_300_K_per_cm3": 1.7e+20, "valence_top_at": "zone-boundary point k = (1, 0, 0)", "distance_to_the_next_valence_band_of_its_spin_eV": 0.03, "distance_to_the_valence_top_of_the_other_spin_eV": 1.81}, "ground_state": {"method": "r²SCAN+U", "program": "our DFT code", "energy_above_hull_meV_per_atom": 86, "magnetic_order": "ferrimagnetic"}, "notes_on_the_results": {"notes": ["HSE06 puts the conduction bottom near k = (0.71, 0.32, −0.3), so the electrons' masses may differ from these.", "The gap of these bands, 0.66 eV, is well under HSE06's, 1.36, but HSE06 can overstate the gaps of such compounds, so either may be the nearer.", "The remaining notes are on the crystal's structure and ground state.", "The lowest calculated mixture of competing phases rests on the fitted energy of Mo, with which that metal's compounds are usually off by 0.1 eV for each of its atoms, and seldom by over 0.3. Alloys and other metal-rich compounds of Mo are left out in r²SCAN+U, and one of them might lower the mixture.", "In its magnetic order, a distortion shifts atoms by up to 0.09 Å, which is averaged out in the structure that is given.", "A U works against bonds between atoms of Mo or W, and favours moments in their place. In this crystal, atoms of Mo or W have moments, and their polyhedra share edges or faces. Not all such neighbours really bond. But if these do, their moments, their couplings and the gap may be false, and a form with shorter bonds may be more stable. An oxide may also seem much more stable than it is: of 36 with such moments, the U lowered the energy above the hull in 28, and by over 100 meV per atom in 11."], "on_the_method": {"known_error": "We have no test on magnets or on bands as narrow as its electrons' and holes', whose masses depend strongly on the functional and the U, and whose real carriers often hop as small polarons."}}, "run_times": {"this_property": ["Our DFT code, r²SCAN+U single point with band energies, 5 runs (26 atoms, 128 k-points, spin-polarised): from 45 s (bands at 54 k-points) to 2.6 min (bands at 320 k-points) on 16 vCPUs (AMD EPYC), summing to 8.5 min.", "BoltzTraP2, band interpolation and Boltzmann transport (26 atoms, 9 bands, 371 irreducible k-points): 7 s on 4 vCPUs (AMD EPYC).", "Together these used 2.3 vCPU-hours."]}}